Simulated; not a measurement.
{"formula": "Ca4Fe3CrO10", "space_group": "P2_1/c", "property": "relaxed structure and formation energy", "method": {"name": "r²SCAN+U (U = 2.5 eV on Fe and 1 eV on Cr)", "program": "dft", "known_error": "On oxides and halides with a U in our tests, it missed measured formation enthalpies by 0.03 eV per atom and volumes by 1% on average. Its competing phases and elements may have used any of our builds. Put on one zero, their energies agreed within 0.13 meV per atom in nine of ten, but about one magnetic run in fifty ended in another state."}, "notes": ["A learned potential took the relaxation's first steps, and DFT finished it. No distortion of lower symmetry was looked for, except any that an order of spins or orbitals brings, so the crystal may be unstable against one.", "The hull is built from a list of measured and predicted phases of these elements, in the same method. Most of those were relaxed by a learned potential and then loosely by DFT, which in a few left the potential's cell as it was.", "The energies of the metals with a U, and of O₂, F₂ and Cl₂, each have a shift that is fitted to measured formation enthalpies.", "A label such as Ca1 counts that element's sites, in the structure's order.", "The formation energy is relative to fcc Ca, Fe's fitted energy, Cr's fitted energy and O₂'s fitted energy.", "In our tests on oxides, the gap in r²SCAN with a U missed measured ones by 0.5 eV on average, and was about as often too wide as too narrow.", "r²SCAN+U can choose the wrong magnetic order, or give one to a crystal that really has none."], "structure": {"cell": {"a": 5.587, "b": 5.425, "c": 15.642, "beta": 110.85}, "sites": [["Ca", "4e", 0.0845, 0.0262, 0.6076], ["Ca", "4e", 0.3711, 0.0256, 0.8927], ["Fe", "2a", 0, 0, 0], ["Fe", "4e", 0.3164, 0.5547, 0.7516], ["Cr", "2d", 0.5, 0, 0.5], ["O", "4e", 0.0641, 0.0298, 0.1423], ["O", "4e", 0.2497, 0.7299, 0.0179], ["O", "4e", 0.2874, 0.2319, 0.0178], ["O", "4e", 0.2917, 0.0253, 0.3637], ["O", "4e", 0.3762, 0.5977, 0.2499]], "relaxed_in": "r²SCAN+U (U = 2.5 eV on Fe and 1 eV on Cr)", "before_relaxation": {"source": "a calculated one from the Materials Project", "space_group": "P2_1/c", "cell": {"a": 5.69, "b": 5.493, "c": 15.83, "beta": 111.02}, "sites": [["Ca", "4e", 0.0811, 0.0217, 0.6072], ["Ca", "4e", 0.3678, 0.0216, 0.8929], ["Fe", "2a", 0, 0, 0], ["Fe", "4e", 0.3196, 0.5539, 0.7509], ["Cr", "2d", 0.5, 0, 0.5], ["O", "4e", 0.063, 0.0308, 0.1426], ["O", "4e", 0.252, 0.7364, 0.0176], ["O", "4e", 0.2797, 0.2353, 0.0173], ["O", "4e", 0.2883, 0.0274, 0.3616], ["O", "4e", 0.3701, 0.5917, 0.25]]}}, "values": {"formation_energy_eV_per_atom": -2.54, "energy_above_hull_meV_per_atom": 9, "band_gap_eV": 1.79, "gap_is_direct": true, "least_direct_gap_eV": 1.79, "density_g_per_cm3": 4.05, "volume_Å3_per_atom": 12.31, "magnetic_order": "antiferromagnetic", "kind_of_order_is_decided_in_this_method": true, "net_moment_μB_per_formula_unit": 0.0, "dimensions_of_bonding": 3, "is_polar": false, "nearest_neighbours_Å": {"Fe–O": 1.85, "Cr–O": 1.96, "Ca–O": 2.31}, "neighbours": {"Ca1": "8 O (6 at 2.32 to 2.48 and 2 at 2.80 to 3.07 Å) and 1 Fe at 3.02 Å [1 more O at 3.36 Å]", "Ca2": "8 O (6 at 2.31 to 2.49 and 2 at 2.80 to 3.03 Å) and 1 Cr at 3.02 Å [1 more O at 3.40 Å]", "Fe1": "6 O (2 at 1.97, 2 at 1.98 and 2 at 2.13 Å) [FeO₆ octahedron, angles 87 to 93°]", "Fe2": "4 O at 1.85 to 1.92 Å [FeO₄ tetrahedron, angles 105 to 122°]", "Cr": "6 O (2 at 1.96, 2 at 1.97 and 2 at 2.04 Å) [CrO₆ octahedron]", "O1": "2 Fe at 1.85 and 2.13 Å and 3 Ca (1 at 2.31, 1 at 2.48 and 1 at 3.07 Å)", "O2 and O3": "1 Cr at 1.96 to 1.97 Å, 1 Fe at 1.97 to 1.98 Å (Cr–O–Fe 162 to 163°) and 4 Ca (3 at 2.38 to 2.47 and 1 at 2.80 Å)", "O4": "1 Fe at 1.86 Å, 1 Cr at 2.04 Å (Fe–O–Cr 140°) and 3 Ca (1 at 2.32, 1 at 2.49 and 1 at 3.03 Å)", "O5": "2 Fe at 1.91 and 1.92 Å (126° apart) and 2 Ca at 2.34 Å"}, "shortest_distances_of_other_pairs_Å": {"Ca–Ca": 3.16, "Fe–Fe": 3.41, "Fe–Cr": 3.66}, "lowest_mixture_of_other_formulas": [{"formula": "Ca2Fe2O5", "space_group": "Pnma", "share_of_atoms": 0.75, "formation_energy_eV_per_atom": -2.452, "structure_is_from": "the Materials Project"}, {"formula": "CaCr2O4", "space_group": "Pnma", "share_of_atoms": 0.194, "formation_energy_eV_per_atom": -2.708, "structure_is_from": "the Materials Project"}, {"formula": "CaO", "space_group": "Fm-3m", "share_of_atoms": 0.056, "formation_energy_eV_per_atom": -3.293, "structure_is_from": "the Materials Project"}], "energy_above_that_mixture_meV_per_atom": 9}, "notes_on_the_results": {"notes": ["Through its 8 O, Ca1 shares faces with 3 Ca, 2 Fe and 1 Cr, edges with 1 Fe and 1 Cr, and corners with 9 Ca and 3 Fe. Through its 8 O, Ca2 shares faces with 3 Ca, 1 Fe and 2 Cr, edges with 2 Fe, and corners with 9 Ca and 3 Fe. Through its 6 O, Fe1 shares faces with 6 Ca, edges with 2 Ca, and corners with 2 Fe (Fe–O–Fe 138°) and 4 Cr. Through its 4 O, Fe2 shares edges with 2 Ca, and corners with 6 Ca, 3 Fe (Fe–O–Fe 126 to 138°) and 1 Cr. Through its 6 O, Cr shares faces with 6 Ca, edges with 2 Ca, and corners with 6 Fe.", "No other structure of this formula was found to lie lower.", "Occupations of the d shells' natural orbitals, out of 1 for each spin, with U = 1 eV on Cr and 2.5 eV on Fe: Fe1, majority 1.00 × 3, 0.99 × 2 and minority 0.26, 0.23, 0.13, 0.12, 0.11; Fe2, majority 1.00 × 2, 0.99 × 3 and minority 0.25, 0.21 × 2, 0.15, 0.12; Cr, majority 0.98, 0.97 × 2, 0.30, 0.27 and minority 0.27, 0.25, 0.12, 0.11 × 2.", "The band gap is direct, at the zone-boundary point k = (0.5, 0.5, 0). Here k is in the reciprocal axes of the conventional cell."]}, "run_times": {"relaxation_and_ground_state": ["The learned potential PET-OMat, first guess at the structure, which DFT may not use (36 atoms): 9 s on 4 vCPUs (AMD EPYC).", "r²SCAN+U single point, 56 runs (spin-polarised): from 9 s (36 atoms, 24 k-points, light settings) to 62 s (36 atoms, 100 k-points) on 16 vCPUs (AMD EPYC), summing to 19 min.", "r²SCAN+U single point (36 atoms, 24 k-points, light settings): 27 s on 4 vCPUs (AMD EPYC).", "r²SCAN+U relaxation, 3 runs (36 atoms, spin-polarised): from 28 s (18 k-points, 6 steps) to 34 s (24 k-points, 5 steps) on 16 vCPUs (AMD EPYC), summing to 96 s.", "r²SCAN+U single point with band energies, 3 runs (36 atoms, 100 k-points, spin-polarised): from 71 s (bands at 30 k-points) to 1.8 min (bands at 83 k-points) on 16 vCPUs (AMD EPYC), summing to 4.6 min.", "Together these used 6.7 vCPU-hours."]}}